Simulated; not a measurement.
{"formula": "LaP", "space_group": "Fm-3m", "property": "relaxed structure and ground state", "method": {"name": "AM05", "program": "VASP 6.6.1", "in_general": "The crystal is relaxed with density functional theory in VASP, a plane-wave PAW code, using AM05, a GGA functional, with spin. DFT starts from a learned potential's guess (PET-MAD or PET-OMat) where that lies near the starting structure, and from the starting structure too where the guess goes far. A few collinear magnetic orders are tried wherever a moment survives, and the relaxation keeps the starting symmetry unless such an order lowers it. All this is at 0 K, for perfectly ordered crystals, without zero-point energy, spin–orbit coupling, a Hubbard U or long-range dispersion forces. VASP gives the energies, forces and stresses, and our own optimiser moves the atoms and the cell, with the stress corrected for the finite cutoff."}, "values": {"volume_Å3_per_atom": 26.76, "density_g_per_cm3": 5.27, "formation_energy_eV_per_atom": -1.539, "band_gap_eV": 0.0, "magnetic_order": "none"}, "structure": {"cell": {"a": 5.982}, "sites": [["La", "4a", 0, 0, 0], ["P", "4b", 0.5, 0.5, 0.5]], "relaxed_in": "AM05", "starting_structure": "a measured one from the Crystallography Open Database", "before_relaxation": {"space_group": "Fm-3m", "cell": {"a": 6.025}, "sites": [["La", "4a", 0, 0, 0], ["P", "4b", 0.5, 0.5, 0.5]]}}, "measured": ["Measured at an unlisted temperature: a = 6.025 Å (Meng and Ren, Journal of Solid State Chemistry 95, 346, 1991; COD 1538844). The relaxed volume is 2.1% smaller."], "notes_on_the_results": {"notes": ["Relaxed LaP: space group Fm-3m, 2 atoms in the primitive cell, 26.76 Å³ per atom, 5.27 g/cm³", "Neighbours: La has 6 P at 2.99 Å [LaP₆ octahedron]. P has 6 La at 2.99 Å.", "Formation energy: −1.539 eV per atom, from double hcp La (space group P6_3/mmc) and black P (space group Cmce; measured enthalpies usually start from red P or else from white P, which lies higher).", "Magnetism: no moments. No lower state came from starting with parallel spins.", "Band gap (AM05): none, as the valence and conduction bands overlap, by at least 0.21 eV. The density of states at the Fermi level, averaged over about 0.1 eV, is 0.08 per eV per atom."]}, "run_times": {"this_calculation": ["VASP, AM05 single point, 3 runs (2 atoms, light settings): from 11 s (9×9×9 k-mesh) to 15 s (9×9×9 k-mesh, spin-polarised) on 16 vCPUs (AMD EPYC), summing to 38 s.", "The learned potential PET-OMat, finite-difference Hessian to precondition DFT's relaxation, 2 runs (2 atoms): 5 s each on 4 vCPUs (AMD EPYC).", "VASP, AM05 relaxation, 2 runs (2 atoms): 29 s (1,024 k-points, 2 steps) and 49 s (13×13×13 k-mesh, 3 steps) on 16 vCPUs (AMD EPYC).", "VASP, AM05 single point with band energies (2 atoms, 9×9×9 k-mesh, bands at 325 k-points): 33 s on 16 vCPUs (AMD EPYC).", "Together these used 40 vCPU-minutes."]}}